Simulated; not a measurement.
{"formula": "CaO", "space_group": "Fm-3m", "property": "the gap and the moments in a hybrid functional", "method": {"name": "a hybrid functional, starting from the crystal as relaxed in r²SCAN", "program": "dft", "settings": {"hybrid": "r2SCAN0"}, "run_in": "r²SCAN0", "as_run": ["The DFT code calculated the crystal as relaxed in r²SCAN, with no atom moved, in r²SCAN0, which has 25% exact exchange at every range, with the rest of exchange and correlation from r²SCAN."], "in_general": "Bands and any moments are made self-consistent in the hybrid from the ground state's magnetic order, with atoms held and without spin–orbit coupling. The less a crystal screens, the more exact exchange it needs. In our tests against 125 nonmagnetic solids' measured gaps, HSE06 was mostly nearer where PBE0 gave under 5 eV, which averaged 0.5 too wide. PBE0 was nearer above. Beyond 6.5 eV both fell short. The DFT code gives the levels and the moments, and our own scripts find the band edges among them."}, "notes": ["The DFT code calculated the crystal as relaxed in r²SCAN, with no atom moved, in r²SCAN0, which has 25% exact exchange at every range, with the rest of exchange and correlation from r²SCAN."], "values": {"band_gap_by_r²SCAN0_in_eV": 6.43}, "structure": {"cell": {"a": 4.795}, "sites": [["Ca", "4a", 0, 0, 0], ["O", "4b", 0.5, 0.5, 0.5]], "relaxed_in": "r²SCAN", "starting_structure": "a measured one from the Crystallography Open Database"}, "notes_on_the_results": {"notes": ["Band gap (r²SCAN0): 6.43 eV, indirect, from Γ to X. The least direct gap is 6.85 eV, at X. r²SCAN's own gap is 4.20 eV, and its least direct gap is 4.57 eV."]}, "run_times": {"this_calculation": ["r²SCAN0 single point (2 atoms, 6×6×6 k-mesh): 2 s on 16 vCPUs (Intel Xeon)."]}}